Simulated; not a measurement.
{"step": "CH3N* → CH2N* + H*", "face": "CsCl-type RuSi(110)", "about": "Part of a network of reactions for the thermal atomic layer deposition of RuSi on itself. The slab was cut from the crystal at rev-vdW-DF2's lattice (a = 2.931 Å), and is 6.3 Å thick, with its lowest 50% of atoms held and Ru and Si outermost. In rev-vdW-DF2 it had the lowest surface energy of 8 endings of 5 low-index faces that aren't polar, each in its smallest cell, at chemical potentials midway between those of the film's equilibria with its two neighbouring solids. In rev-vdW-DF2's tests of this slab with Cl, CO and an adatom, a finer k-mesh than the energies' moved an energy of adsorption by up to 0.03 eV (1.5%), a wider cell (where the site was the same) by 0.02 eV (1.1%), and more held layers by 0.04 eV (2.2%), where the percentages are of those energies' mean size. The film is taken to be this form of the crystal, though it may grow in another, or be amorphous.", "method": "Plane-wave PAW DFT in our DFT code. rev-vdW-DF2 made the structures and vibrations, from starts that learned potentials proposed, and r²SCAN+rVV10, optB88-vdW and RPBE are single points on those structures. optB88-vdW is close kin to rev-vdW-DF2, so their agreement shows little, and RPBE has no dispersion, so it binds large fragments too weakly. A star marks what is adsorbed. Each fragment is alone in its cell on a clean face, where a film that grows is crowded and rough. Energies are electronic, with no zero-point energy unless they say so. The slab is Ru32Si32, with its lowest 32 atoms held, in a cell of 0.97 nm² by 22.5 Å, with a dipole correction. Its k-mesh is 2×2 shifted for structures and 3×3 for energies, which are extrapolated from a Gaussian smearing of 0.2 eV. Each energy had a search for lower electronic states. rev-vdW-DF2's also tested for a magnet, and the other methods have spin only where it found one. Wavenumbers are with the slab held still, so by the reduced mass the stretch of a bond to one of its atoms is too low, by up to about half where that atom is much the lighter. Reactants and products are each at their lowest found, and apart, from runs that aren't among those timed here. Atoms count as bonded within 1.22 times the sum of their covalent radii plus 0.1 Å, and hollows of different stacking aren't told apart.", "search": "The learned potential PET-MAD began 18 scans and 40 guesses with the bonds half made, and refined the lowest, which it also tried at 24 other places. Another learned potential climbed from 32 copies of the lowest tops. DFT tried 1 of the lowest paths, and a lower one may exist. Moves between sites and conformers are taken to be faster than the step. One calculator jumped between all these structures, which is the likely cause of any warning on its trajectory's energy.", "known_errors": ["Against 15 barriers of small molecules on Ru, Rh, Ir and NiAl, derived from measurements (three are those of functionals that match molecular beams, one of them RPBE), the mean absolute error was 0.41 eV (46% of the mean size) in rev-vdW-DF2, 0.50 (55%) in r²SCAN+rVV10, 0.35 (39%) in optB88-vdW and 0.16 (18%) in RPBE. On average rev-vdW-DF2 put the 7 from the gas 0.56 eV (77%) too low, the 5 splittings on the surface 0.29 eV (31%) too low and the 3 recombinations 0.28 eV (22%) too high. In rev-vdW-DF2, 29 differences between them of over 0.2 eV (0.87 on average) were 58% off, and 86% had the right sign. So rev-vdW-DF2 missed our pass mark (0.2 eV and 25%, with differences under 50% off and 85% right in sign). RPBE met it. Trends between faces are barely tested. No measured case had a halogen, a precursor or a large ligand, or was on Mo or a silicide.", "A random 162 steps were searched again on PET-MAD alone, about three times as hard and from another seed. In rev-vdW-DF2 its top was over 0.1 eV lower (about 14% of a typical barrier) in 24, and that much higher in 11. Only 10 of the lower ones were converged saddles that lead to the products, and those were at most 0.5 eV lower.", "As a test of the program alone, VASP made r²SCAN+rVV10 single points on the same structures for 1099 steps of smaller fragments without spin. Its barriers differed from our DFT code's by a mean 0.004 eV (0.6% of their mean size), and by at most 0.03."], "outcome": "The top is a saddle that was converged on DFT's forces, with a negative curvature along its mode. DFT relaxations from its two sides gave the structures before and after it. Those could stop at 0.05 eV/Å, so either may be a shelf and no true minimum.", "top_above_the_reactants_eV": {"rev-vdW-DF2": 0.86, "r²SCAN+rVV10": 0.84, "optB88-vdW": 0.97, "RPBE": 0.98, "range": "0.14 eV, 15% of their mean size (0.13 eV without RPBE)"}, "reaction_energy_eV": {"rev-vdW-DF2": 0.23, "r²SCAN+rVV10": 0.21, "optB88-vdW": 0.31, "RPBE": 0.36, "range": "0.15 eV, 54% of their mean size (0.10 eV without RPBE)", "signs": "agree"}, "rates": {"about": "By transition-state theory, at kT/h over the highest in free energy of the top and the two sides, with no tunnelling, diffusion or count of equivalent paths. Where two fragments meet, a constant is per site, and is to be multiplied by both coverages. The adsorbate's atoms vibrate harmonically on a rigid slab, with imaginary modes and those under 50 cm⁻¹ raised to that, which understates the entropy of what is loosely bound.", "°C": [200, 300, 400], "forward": {"rev-vdW-DF2_zero_point_change_to_the_top_eV": -0.14, "rev-vdW-DF2_prefactor_over_the_top_at_300_°C_per_s": "3.7e+12", "log10_rate_constant_per_s": {"rev-vdW-DF2": [4.8, 6.2, 7.2], "r²SCAN+rVV10": [5.1, 6.4, 7.4], "optB88-vdW": [3.7, 5.3, 6.4], "RPBE": [3.6, 5.2, 6.4], "range": [1.5, 1.2, 1.0], "range_without_RPBE": [1.4, 1.1, 1.0]}}, "backward": {"rev-vdW-DF2_zero_point_change_to_the_top_eV": 0.0, "rev-vdW-DF2_prefactor_over_the_top_at_300_°C_per_s": "5.5e+12", "log10_rate_constant_per_s": {"rev-vdW-DF2": [6.0, 7.2, 8.0], "r²SCAN+rVV10": [6.0, 7.2, 8.0], "optB88-vdW": [5.7, 6.9, 7.8], "RPBE": [6.1, 7.3, 8.1], "range": [0.4, 0.4, 0.3], "range_without_RPBE": [0.3, 0.3, 0.2]}}}, "in_rev-vdW-DF2": {"apart": {"CH3N*": "N to 2 Ru and 1 Si", "CH2N*": "C to 1 Ru; N to 2 Ru and 1 Si", "H*": "H to 1 Ru"}, "along_the_path": {"before": {"eV_against_the_top_on_the_structures_mesh": -0.83, "parting_C1–H4_Å": 1.1, "bonded": "N to 2 Ru and 1 Si"}, "top": {"eV_against_the_top_on_the_structures_mesh": 0.0, "parting_C1–H4_Å": 1.66, "bonded": "C to 1 Ru; H to 1 Ru; N to 2 Ru and 1 Si"}, "after": {"eV_against_the_top_on_the_structures_mesh": -0.17, "parting_C1–H4_Å": 2.35, "bonded": "C to 1 Ru; H to 1 Ru and 1 Si; N to 2 Ru and 1 Si"}}, "at_the_top": {"bonds_to_the_slab_Å": {"C1–Ru(s)": [2.27], "H4–Ru(s)": [1.66], "N5–Si(s)": [1.78], "N5–Ru(s)": [2.09, 2.17]}, "own_bonds_Å": {"C1–H2": 1.1, "C1–H3": 1.09, "C1–N5": 1.37}, "bader_charge_e": -0.97, "bader_charges_e": {"C1": 0.39, "H2": 0.07, "H3": 0.07, "H4": -0.05, "N5": -1.45}, "work_function_eV": {"clean": 5.14, "with_it": 4.49}, "d_band_centre_of_the_bonded_atoms_when_clean_eV": -1.33, "largest_move_of_a_slab_atom_Å": 0.33, "wavenumbers_cm-1": "714i 208 275 361 399 446 551 863 1077 1136 1234 1440 1859 2974 3066", "structure_Å": "C1 0.00 0.00 2.06; H2 1.00 0.10 2.50; H3 -0.84 0.10 2.76; H4 -0.32 1.56 1.58; N5 -0.17 -0.91 1.05; Ru(s) -0.14 1.00 0.03; Si(s) 1.05 -1.63 -0.02; Ru(s) -1.85 -1.34 -0.12"}}, "run_times": ["a search for a fragment's poses with the learned potential PET-MAD (69 atoms): 159 s on 16 vCPUs (AMD EPYC).", "a search for a step's saddles with the learned potential PET-MAD (69 atoms): 276 s on 16 vCPUs (AMD EPYC).", "rev-vdW-DF2 search for a saddle and its ends in our DFT code, with the learned potential PET-MAD choosing the steps (69 atoms): 368 s on 16 vCPUs (AMD EPYC).", "rev-vdW-DF2 relaxation of a slab in our DFT code (64 atoms): 22 s on 16 vCPUs (AMD EPYC).", "rev-vdW-DF2 single point on a slab in our DFT code, with a search for lower electronic states, 3 runs (64 to 69 atoms): 13 to 145 s each on 16 vCPUs (AMD EPYC).", "r²SCAN+rVV10 single point on a slab in our DFT code, with a search for lower electronic states, 2 runs (64 to 69 atoms): 57 to 70 s each on 16 vCPUs (AMD EPYC).", "optB88-vdW single point on a slab in our DFT code, with a search for lower electronic states, 2 runs (64 to 69 atoms): 25 to 47 s each on 16 vCPUs (AMD EPYC, Intel Xeon).", "RPBE single point on a slab in our DFT code, with a search for lower electronic states, 2 runs (64 to 69 atoms): 15 to 68 s each on 16 vCPUs (AMD EPYC, Intel Xeon).", "searches for saddles and their ends with a learned potential, and not DFT (69 atoms): 20 s on one shared H100.", "rev-vdW-DF2 force constants of an adsorbate by finite differences in our DFT code (69 atoms): 373 s on 16 vCPUs (Intel Xeon)."]}